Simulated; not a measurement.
{"formula": "SrLaPt2", "space_group": "P2_1/m", "property": "relaxed structure and formation energy", "method": {"name": "r²SCAN", "program": "our DFT code", "known_error": "On alloys and other crystals with few anions or none in our tests, it missed measured formation enthalpies by 0.05 eV per atom and volumes by 1.5% on average. Its competing phases and elements may have used any of our builds. Put on one zero, their energies agreed within 0.13 meV per atom in nine of ten, but about one magnetic run in fifty ended in another state."}, "notes": ["A learned potential took the relaxation's first steps, and DFT finished it. No distortion of lower symmetry was looked for, except any that an order of spins or orbitals brings, so the crystal may be unstable against one.", "The values with spin–orbit coupling rest on a further run, with no atom moved. All the others leave it out. In our tests on six compounds, our DFT code and VASP differed by 0.01 eV per atom on average in the coupling's effect on the formation energy.", "The hull is built from a list of measured and predicted phases of these elements, in the same method. Most of those were relaxed by a learned potential and then loosely by DFT, which in a few left the potential's cell as it was.", "In our tests the cohesive energies of 22 transition metals missed by 0.4 eV per atom on average, and a compound carries its elements' errors in proportion.", "The states at the Fermi level are averaged over about 0.1 eV.", "A label such as Pt1 counts that element's sites, in the structure's order.", "The formation energy is relative to fcc Sr (ferromagnetic in r²SCAN, unlike the real metal; the moments lower that metal by about 8 meV per Sr atom), double hcp La and fcc Pt."], "values": {"formation_energy_eV_per_atom": -1.109, "energy_above_hull_meV_per_atom": 0, "cohesive_energy_eV_per_atom": 5.38, "band_gap_eV": 0.0, "states_at_fermi_level_per_eV_per_atom": 0.48, "unenhanced_sommerfeld_coefficient_mJ_per_K2_per_mol_of_atoms": 1.13, "density_g_per_cm3": 9.87, "volume_Å3_per_atom": 25.94, "magnetic_order": "none", "formation_energy_with_spin_orbit_eV_per_atom": -1.054, "band_gap_with_spin_orbit_eV": 0.0, "states_at_fermi_level_with_spin_orbit_per_eV_per_atom": 0.52, "dimensions_of_bonding": 3, "is_polar": false, "nearest_neighbours_Å": {"Pt–Pt": 2.92, "La–Pt": 3.0, "Sr–Pt": 3.18}, "neighbours": {"Sr": "7 Pt at 3.18 to 3.36 Å, 4 Sr (2 at 3.80 and 2 at 3.96 Å) and 2 La at 3.94 Å", "La": "7 Pt at 3.00 to 3.24 Å, 4 La (2 at 3.90 and 2 at 3.92 Å) and 2 Sr at 3.94 Å", "Pt1": "2 Pt at 2.92 Å, 3 La (2 at 3.00 and 1 at 3.12 Å) and 4 Sr (2 at 3.20, 1 at 3.25 and 1 at 3.29 Å)", "Pt2": "2 Pt at 2.92 Å, 4 La (2 at 3.01, 1 at 3.04 and 1 at 3.24 Å) and 3 Sr (2 at 3.18 and 1 at 3.36 Å)"}, "lowest_mixture_of_other_formulas": [{"formula": "LaPt", "space_group": "Cmcm", "share_of_atoms": 0.5, "formation_energy_eV_per_atom": -1.273, "structure_is_from": "the Materials Project"}, {"formula": "SrPt", "space_group": "P6_3/mmc", "share_of_atoms": 0.5, "formation_energy_eV_per_atom": -0.902, "structure_is_by_analogy": true}], "energy_above_that_mixture_meV_per_atom": -21}, "structure": {"cell": {"a": 6.021, "b": 4.454, "c": 8.235, "beta": 110.01}, "sites": [["Sr", "2e", 0.2279, 0.25, 0.4344], ["La", "2e", 0.2174, 0.25, 0.9273], ["Pt", "2e", 0.6543, 0.25, 0.2688], ["Pt", "2e", 0.6799, 0.25, 0.8116]], "relaxed_in": "r²SCAN", "before_relaxation": {"source": "a guess, made by putting other elements into another crystal's structure, and relaxing or resizing it with learned potentials", "space_group": "P2_1/m", "cell": {"a": 5.968, "b": 4.482, "c": 8.193, "beta": 110}, "sites": [["Sr", "2e", 0.232, 0.25, 0.4361], ["La", "2e", 0.2195, 0.25, 0.9269], ["Pt", "2e", 0.6546, 0.25, 0.2679], ["Pt", "2e", 0.6827, 0.25, 0.8127]]}}, "notes_on_the_results": {"notes": ["Learned potentials relaxed some other structures of this formula and put them higher, and DFT didn't calculate them, so one may still be lower. The nearest are in space groups Amm2 and Fm-3m, and are estimated to lie about 30 and 105 meV per atom higher.", "The relaxed crystal is itself among the listed phases, one built by analogy with a form of SrLaGa₂.", "No lower state came from starting with parallel spins."]}, "run_times": {"relaxation_and_ground_state": ["The learned potential PET-MAD, first guess at the structure, which DFT may not use (8 atoms): 10 s on 4 vCPUs (AMD EPYC).", "Our DFT code, r²SCAN single point, 4 runs (8 atoms): from 16 s (168 k-points, light settings) to 32 s (168 k-points, spin-polarised, light settings) on 4 vCPUs (Intel Xeon), summing to 93 s.", "Our DFT code, r²SCAN single point (8 atoms, 432 k-points): 15 s on 16 vCPUs (Intel Xeon).", "Our DFT code, r²SCAN relaxation (8 atoms, 210 k-points, 6 steps): 13 s on 16 vCPUs (Intel Xeon).", "Our DFT code, r²SCAN single point with band energies (8 atoms, 240 k-points, bands at 311 k-points): 13 s on 16 vCPUs (AMD EPYC).", "Our DFT code, r²SCAN single point with density of states (8 atoms, 96 k-points, 768-point k-mesh for the density of states): 13 s on 16 vCPUs (Intel Xeon).", "Our DFT code, r²SCAN+SOC single point with density of states (8 atoms, 96 k-points, 768-point k-mesh for the density of states): 39 s on 16 vCPUs (Intel Xeon).", "Together these used 32 vCPU-minutes."]}}